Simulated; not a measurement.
{"formula": "Zn2PN3", "space_group": "Cmc2_1", "property": "Seebeck coefficient against doping and temperature", "of": {"carriers": "holes"}, "method": {"name": "Boltzmann equation at a constant relaxation time, on r²SCAN's bands with spin–orbit coupling", "program": "The DFT code and BoltzTraP2 26.3.1", "known_error": "In our only tests with gaps over 1 eV in r²SCAN, on three oxides and TiCoSb, whose gaps reach 2.2 eV, it fell short of all 14 measured coefficients, typically by a third."}, "notes": ["BoltzTraP2 interpolated the bands from 382 k-points that symmetry leaves distinct, and misses further points near the edges by about 1 meV.", "Each mass is that of one parabolic band with as many holes and the same conductivity or Seebeck coefficient.", "The values without an axis are for grains of all orientations side by side.", "While one sign of carrier conducts, the coefficient depends on how the relaxation time changes with energy, and not on its length. The second set of values has scattering in proportion to the density of states, which in doped crystals missed measurements by more, nearly always falling short, and sometimes had the wrong sign.", "Doping only moves the Fermi level in the static crystal's bands, which is crude at 10²¹ per cm³. Phonon drag and polarons are left out, and whether the crystal can be so doped or so heated isn't calculated.", "The remaining notes are on the crystal's structure and ground state.", "The gap in r²SCAN is typically 20 to 30% too narrow, by our tests."], "values": {"net_doping_per_cm3": [1e+18, 1e+19, 1e+20, 1e+21], "seebeck_coefficient_microvolt_per_K": {"300 K": [560, 364, 186, 95], "600 K": [701, 504, 313, 160], "900 K": [776, 577, 382, 201]}, "seebeck_coefficient_with_scattering_by_density_of_states_microvolt_per_K": {"300 K": [487, 292, 114, 13], "600 K": [591, 393, 202, 61], "900 K": [666, 468, 274, 111]}, "seebeck_coefficient_by_axis_microvolt_per_K": {"a": {"300 K": [559, 363, 183, 84], "600 K": [688, 490, 299, 142], "900 K": [756, 558, 362, 181]}, "b": {"300 K": [553, 356, 175, 75], "600 K": [677, 479, 289, 138], "900 K": [753, 555, 360, 184]}, "c": {"300 K": [581, 386, 217, 134], "600 K": [765, 567, 376, 203], "900 K": [826, 628, 430, 237]}}, "conductivity_over_relaxation_time_1e18_per_ohm_m_s": {"300 K": [0.031, 0.31, 3.0, 26], "600 K": [0.027, 0.27, 2.7, 24], "900 K": [0.023, 0.23, 2.3, 21]}, "conductivity_over_relaxation_time_by_axis_1e18_per_ohm_m_s": {"a": {"300 K": [0.043, 0.43, 4.2, 33], "600 K": [0.036, 0.36, 3.5, 29], "900 K": [0.028, 0.28, 2.8, 24]}, "b": {"300 K": [0.036, 0.36, 3.4, 23], "600 K": [0.027, 0.27, 2.6, 20], "900 K": [0.021, 0.21, 2.1, 18]}, "c": {"300 K": [0.014, 0.14, 1.5, 20], "600 K": [0.018, 0.18, 1.9, 22], "900 K": [0.021, 0.21, 2.1, 22]}}, "fermi_level_below_the_valence_band_top_eV": {"300 K": [-0.1, -0.04, 0.04, 0.16], "600 K": [-0.27, -0.15, -0.02, 0.13], "900 K": [-0.48, -0.3, -0.12, 0.09]}, "conductivity_mass_in_electron_masses": {"300 K": [0.9, 0.9, 0.93, 1.1], "600 K": [1.0, 1.0, 1.1, 1.2], "900 K": [1.2, 1.2, 1.2, 1.3]}, "seebeck_mass_in_electron_masses": {"300 K": [1.7, 1.7, 1.8, 3.4], "600 K": [2.5, 2.5, 2.6, 3.3], "900 K": [3.0, 3.0, 3.0, 3.2]}, "highest_power_factor_over_relaxation_time_1e10_W_per_m_K2_s": {"300 K": 23, "600 K": 60, "900 K": 86}, "doping_at_that_power_factor_per_cm3": {"300 K": 1e+21, "600 K": 1e+21, "900 K": 1e+21}, "seebeck_coefficient_at_that_power_factor_microvolt_per_K": {"300 K": 95, "600 K": 160, "900 K": 201}, "with_a_coefficient_of_at_least_100_microvolt_per_K": {"highest_power_factor_over_relaxation_time_1e10_W_per_m_K2_s": {"300 K": 21}, "doping_at_that_power_factor_per_cm3": {"300 K": 8e+20}, "seebeck_coefficient_at_that_power_factor_microvolt_per_K": {"300 K": 101}}, "gap_of_these_bands_eV": 3.12}, "structure": {"cell": {"a": 9.329, "b": 5.448, "c": 4.931}, "sites": [["Zn", "8b", 0.1649, 0.1593, 0], ["P", "4a", 0, 0.3401, 0.4871], ["N", "4a", 0, 0.3811, 0.8335], ["N", "8b", 0.1445, 0.1958, 0.4043]], "relaxed_in": "r²SCAN", "starting_structure": "a calculated one from the Materials Project"}, "ground_state": {"method": "r²SCAN", "program": "dft", "energy_above_hull_meV_per_atom": 0, "magnetic_order": "none"}, "notes_on_the_results": {"notes": ["The bands have a gap of 3.12 eV, against a gap of 3.12 eV without spin–orbit coupling.", "Within 0.3 eV of their top, the valence bands have maxima at a point near k = (0, 0.67, 0) (2 valleys), at a point near k = (0, 0.02, 0.46) (2 valleys, 0.11 eV lower) and at a point near k = (1, 0, 0.35) (2 valleys, with one spin, 0.17 eV lower). Here k is in the reciprocal axes of the conventional cell. Valleys with a barrier of under 15 meV between them count as one. Where the coupling parts the spins, a valley that is named for a point may lie beside it.", "The highest power factor is sought among the dopings of 10¹⁷ to 10²¹ per cm³ that give the coefficient the carriers' own sign, and leave the Fermi level within 0.5 eV of the gap. At 300, 600 and 900 K it is still rising at one of those limits. At 300 K its coefficient is under 100 μV/K in size, so the carriers' own conduction of heat would leave a poor thermoelectric."]}, "run_times": {"this_property": ["r²SCAN+SOC single point with band energies, 3 runs (12 atoms, 72 k-points): from 27 s (bands at 60 k-points) to 2.0 min (bands at 244 k-points) on 16 vCPUs, summing to 3.8 min.", "BoltzTraP2, band interpolation and Boltzmann transport (12 atoms, 10 bands, 382 irreducible k-points): 8 s on 4 vCPUs (AMD EPYC).", "BoltzTraP2, band interpolation and search for valleys (12 atoms, 10 bands, 382 irreducible k-points): 5 s on 4 vCPUs (AMD EPYC).", "Together these used 61 vCPU-minutes."]}}